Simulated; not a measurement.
{"formula": "ZnP2S6", "space_group": "C2/c", "property": "point defect", "of": {"defect": "Li on Zn's site"}, "method": {"name": "HSE06 supercell at one k-point, with the atoms held where r²SCAN left them after a search in PBEsol, and corrected for its size", "program": "VASP 6.6.1, with our DFT code for the band gap and the permittivities, and pydefect 0.10.1 for the correction", "known_error": "Only two deep acceptors' levels were checked, which were 0.06 and 0.13 eV deeper than measured; it binds localised holes less deeply than our study in r²SCAN, by up to 2 eV in the widest gaps."}, "notes": ["Charges from +1 to −1 were calculated, in a supercell of 54 atoms whose images lie 11.2 Å apart. There, at one mean-value k-point, away from Γ, VASP relaxed eight defect structures with PBEsol, and then, with r²SCAN, the best at each charge that the defect held. A relaxation stops, often at its first step in the second functional, once it is predicted to gain under 4 meV more in the first or 8 meV in the second, and that gain is counted. One that runs out of steps may have up to 50 meV left. The size correction (after Kumagai and Oba) uses a static permittivity of 7.5 to 10.8 by axis.", "Only the nearest neighbours are listed, so longer bonds may be left out.", "The remaining notes are on the crystal's structure and ground state.", "The gap in r²SCAN is typically 20 to 30% too narrow, by our tests."], "caution": "Some of these results are doubtful; see the notes after them.", "structure": {"cell": {"a": 12.508, "b": 12.54, "c": 5.671, "beta": 116.63}, "sites": [["Zn", "4e", 0, 0.2132, 0.25], ["P", "8f", 0.219, 0.4152, 0.3005], ["S", "8f", 0.1067, 0.0864, 0.5923], ["S", "8f", 0.1299, 0.2854, 0.1034], ["S", "8f", 0.1515, 0.44, 0.5793]], "relaxed_in": "r²SCAN", "starting_structure": "a calculated one from the Alexandria database"}, "values": {"host_band_gap_eV": 3.04, "stable_charges": [0, -1], "further_charges_may_be_stable": true, "transition_levels": [{"charges": "0/-1", "above_valence_band_eV": null, "below_conduction_band_eV": null}]}, "ground_state": {"method": "r²SCAN", "program": "our DFT code", "energy_above_hull_meV_per_atom": 45, "magnetic_order": "none"}, "notes_on_the_results": {"notes": ["VASP then ran HSE06 on two of the defect's structures and on the perfect cell, with the atoms held. Those are the states that were stable in r²SCAN or might become so, and the hybrid hasn't tested any other charge. The valence-band top is the perfect cell's highest level, moved by r²SCAN's step from its k-point to the true top, and the gap of 3.0 eV is HSE06's by our DFT code.", "As the Fermi level rises through the gap, the defect's charge goes from 0 to −1. (0/−1) isn't settled: at a charge of 0, the study in r²SCAN, with self-interaction taken out, traps its hole, and the hybrid binds it less than that study does, and by under 0.6 eV if at all, on a structure from that study. It isn't known whether the defect can turn positive.", "Counting from the valence-band top, the study from r²SCAN's energies, in the same gap, has (0/−1) at 0.66 eV. That study's energy at a charge of 0 isn't plain r²SCAN's, whose self-interaction tends to spread a carrier. The trapped hole's energy is taken from its orbital, as calculated in the same structure without that carrier.", "At a charge of −1, it has 4 S at 2.40 to 2.48 Å, where Zn had 4 S at 2.32 to 2.40 Å.", "With self-interaction taken out, the study in r²SCAN traps a hole 0.66 eV from the valence-band top, at a charge of 0. Methods can differ by half an eV or more on such a carrier, even on one structure.", "These further numbers aren't settled. A state at a charge of 0 isn't counted, since a carrier is bound less than in r²SCAN with its self-interaction taken out. If it is counted, then by HSE06's own states, at 0 and −1, (0/−1) lies 0.35 eV above the valence-band top.", "No starting structure put a second hole into the first one's distortion, so a state with two may lie lower than any here, which would deepen its level or add one.", "HSE06 often makes so wide a gap too narrow, by a few tenths of an eV or, in the widest, by over 2 eV, so levels may lie further from one edge or both than is given, and one just inside the true gap may be missed."]}, "run_times": {"this_property": ["Our DFT code, r²SCAN single point (18 atoms, 24 k-points): 16 s on 4 vCPUs (Intel Xeon).", "Our DFT code, HSE06 single point with band energies (18 atoms, 24 k-points, bands at 3 k-points): 69 s on 16 vCPUs (AMD EPYC).", "Our DFT code, r²SCAN single point with band energies (18 atoms, 45 k-points, bands at 4 k-points): 18 s on 4 vCPUs (Intel Xeon).", "Our DFT code, r²SCAN DFPT Γ-point phonons, permittivity and Born charges with their ground state (18 atoms, 45 k-points, further k-points of its own for the field's response): 35 s on 16 vCPUs (AMD EPYC).", "pydefect, finite-size charge corrections, 16 runs: 2 to 3 s each on 4 vCPUs (AMD EPYC), summing to 34 s.", "Its runs, timed or not, include those on the perfect crystal, and the semilocal search for the defect's structures."]}}